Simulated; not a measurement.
{"molecule": "CoF", "what": "How cobalt monofluoride ionises, takes up an electron and breaks into ions, in the gas", "formula": "CoF", "about": "Each species is calculated as one molecule in vacuum, in its lowest form found. Molecules are chosen to fill series, and some have never been made.", "series": ["The ions of MF, in the gas", "The ions of CoX, in the gas", "The ions of CoHₙF, in the gas", "The ions of CoFₙ, in the gas", "The ions of CoFClₙ, in the gas", "The ions of CoF(CO)ₙ, in the gas", "Ions by the loss of F from MF, in the gas", "Ions by the loss of X from CoX, in the gas", "Ions by the loss of F from CoHₙF, in the gas", "Ions by the loss of F from CoFₙ, in the gas", "Ions by the loss of F from CoFClₙ, in the gas", "Ions by the loss of F from CoF(CO)ₙ, in the gas"], "method": {"program": "PySCF 2.15.1, with density fitting. Our own code converges most of its orbitals, by direct minimisation, moves the atoms, and does some of its sums in a faster order.", "structures": "Relaxed in ωB97X-D3(BJ) and def2-TZVP (def2-SVP on C and H past 12 atoms), with core potentials beyond Kr, and with diffuse s and p functions for an anion. Differences of its forces gave the harmonic vibrations. Hirshfeld's charges and spins rest on spherical, spin-restricted Hartree–Fock atoms in their ground configurations, with fractional fillings.", "search": "A neutral's shapes, conformers and spins were searched with the learned potential OrbMol-v2, and then with DFT. Each ion was relaxed in its likely spins, first in def2-SVP, from the neutral's structure, from forms that the potential proposed and, with up to 8 atoms, from stretched and bent ones. It's the lowest form that any start reached, even if its bonds changed. Other isomers weren't searched for, and may lie lower.", "energies": "Differences of single points on those structures, with all electrons and scalar relativity (X2C), in x2c-TZVPPall with diffuse s, p and d functions (on H, x2c-TZVPall with a diffuse s). Each electronic state is the lowest found in ωB97X-D3(BJ), and the other methods start from it. Open shells are unrestricted, and so is a singlet where that was found to lower it. The main method is ωB97M-V, whose VV10 term is added after convergence, and B2GP-PLYP is a double hybrid. Each species has the spin that is lowest in ωB97M-V, unless all three other functionals put another lower. PBE0, and r²SCAN more so, tend to spread a hole or an extra electron too widely, which makes such ions too stable. An anion counts only if it holds its electron, in ωB97M-V and at its own structure, since the energy of one that doesn't depends on the basis.", "CCSD(T)": "On BHandHLYP's determinant of the same state, in x2c-QZVPPall with diffuse s to f functions (on H, x2c-TZVPPall with diffuse s and p). The empty orbitals are cut to the natural ones with fillings over about 10⁻⁴, and MP2 adds the rest. The valence is correlated, with the outer core of groups 1 to 12 and the filled d shell of groups 13 and 14. It isn't extrapolated to a complete basis.", "shared_terms": "Every method's value includes the same spin–orbit shift, from two-component X2C with Boettger's screening, in a split-valence basis, with 30% exact and 70% non-collinear Slater exchange, whose spin part is scaled where a transition metal's spin would otherwise change. In tests that scaling itself lowered a state by up to 0.14 eV (2% of an ionisation energy), and which states had it isn't recorded. The shift can also miss much of a degenerate level's lowering, which matters most in small radicals of heavy metals. Adiabatic values and thresholds are for 0 K, with the same unscaled zero-point energies. Vertical ones have none. An affinity is positive where the anion lies below the neutral.", "neutrals_whose_search_was_refined_in_PBE0-D3(BJ)_in_dft": ["CoF"]}, "checks_against_measurements": ["On 24 measured vertical ionisation energies of transition metals' compounds (d⁰ and d¹⁰ halides and oxides, metallocenes and two carbonyls), ωB97M-V is off by a mean of 0.22 eV (2.3%), which passes the limit of 5% that was set beforehand, as do its trends. It had no case like this one, so this counts as unchecked.", "On 23 measured adiabatic ionisation energies of transition metals' compounds (small oxides, carbonyls, Cp compounds and three monofluorides), ωB97M-V is off by a mean of 0.22 eV (2.9%), which passes the limit of 5% that was set beforehand, as do its trends. It had no case like this one, so this counts as unchecked.", "On 36 measured adiabatic electron affinities of transition metals' compounds (mostly oxides and carbonyls, with only two halides), ωB97M-V is off by a mean of 0.20 eV (9.8%), which passes the limit of 12% that was set beforehand, as do its trends. It had no case like this one, so this counts as unchecked.", "On 14 measured vertical detachment energies (two thirds of them of metal halides' closed-shell anions), ωB97M-V is off by a mean of 0.13 eV (2.7%), but that is too few to judge. It gave no value for 1 more. Its mean signed error is -2.0%, and its largest is 0.22 eV. Its differences between related molecules are 17% off, and 5 of the 5 that are clearly not zero have the right sign. The other methods' mean errors are PBE0-D3(BJ) 11.1% on 14, r²SCAN-D4 15.0% on 14, B2GP-PLYP-D3(BJ) 5.4% on 14, CCSD(T) 1.2% on 14.", "On 16 measured thresholds of dissociative ionisation (of halomethanes, three hydrides and three carbonyls), ωB97M-V is off by a mean of 0.25 eV (2.1%), which passes the limit of 3% that was set beforehand, as do its trends. It had no case like this one, so this counts as unchecked.", "Vertical affinities and the other thresholds have no check of their own."], "check_of_the_search": "120 of these molecules, of up to 25 atoms, were drawn at random and calculated again from other starts, with twice the search. Of 63 main-group ones, 59 kept their ionisation energies and adiabatic affinity within 0.05 eV (about 0.5% of an ionisation energy), and in 1 a value changed by over 0.2 eV or only one search found the ion. Of 57 with a transition metal, 54 kept their ionisation energies and adiabatic affinity within 0.05 eV (about 0.5% of an ionisation energy), and in none a value changed by over 0.2 eV or only one search found the ion.", "check_in_a_second_code": "Psi4 1.11 repeated ωB97M-V's single points for 56 small molecules drawn at random, from its own first guess and with no search for the electronic state. Of 99 adiabatic ionisation energies and affinities, 88 agree within 0.02 eV (about 0.2% of an ionisation energy, or 1% of an affinity), and 9 differ by over 0.1 eV. In 8 of those Psi4's total energies are the higher, as they would be if it stopped in a higher state. The median difference is 0.3 meV. ", "doubts": ["Some of these results are doubtful; see the notes after them."], "ionisation": {"vertical_ionisation_energy": {"eV": {"ωB97M-V": 8.77, "PBE0-D3(BJ)": 8.7, "r²SCAN-D4": 8.87, "B2GP-PLYP-D3(BJ)": 8.53, "CCSD(T)": 8.64}, "agreement": "They agree on its sign, and span 0.34 eV (4% of ωB97M-V's).", "of_which_eV": {"spin–orbit": 0.08}}, "adiabatic_ionisation_energy": {"eV": {"ωB97M-V": 8.71, "PBE0-D3(BJ)": 8.63, "r²SCAN-D4": 8.8, "B2GP-PLYP-D3(BJ)": 8.47, "CCSD(T)": 8.56}, "agreement": "They agree on its sign, and span 0.33 eV (4% of ωB97M-V's).", "of_which_eV": {"zero-point": 0.01, "spin–orbit": 0.08}}, "the_ion's_relaxation_from_the_neutral's_structure_in_ωB97M-V_eV": -0.07, "the_orbital_that_is_emptied_in_ωB97M-V": {"percent_on": {"Co 4s": 57, "Co 3d": 40}, "rms_radius_Å": 1.4, "without_that_electron_it_is_a": "quartet"}}, "attachment": {"vertical_electron_affinity": {"eV": {"ωB97M-V": 1.35, "PBE0-D3(BJ)": 1.44, "r²SCAN-D4": 1.51, "B2GP-PLYP-D3(BJ)": 1.51, "CCSD(T)": 1.57}, "agreement": "They agree on its sign, and span 0.22 eV (16% of ωB97M-V's).", "of_which_eV": {"spin–orbit": -0.09}}, "adiabatic_electron_affinity": {"eV": {"ωB97M-V": 1.41, "PBE0-D3(BJ)": 1.48, "r²SCAN-D4": 1.53, "B2GP-PLYP-D3(BJ)": 1.58, "CCSD(T)": 1.6}, "agreement": "They agree on its sign, and span 0.19 eV (13% of ωB97M-V's).", "of_which_eV": {"zero-point": 0.01, "spin–orbit": -0.08}}, "anion's_vertical_detachment_energy": {"eV": {"ωB97M-V": 1.5, "PBE0-D3(BJ)": 1.59, "r²SCAN-D4": 1.66, "B2GP-PLYP-D3(BJ)": 1.68, "CCSD(T)": 1.73}, "agreement": "They agree on its sign, and span 0.23 eV (15% of ωB97M-V's).", "of_which_eV": {"spin–orbit": -0.08}}, "the_ion's_relaxation_from_the_neutral's_structure_in_ωB97M-V_eV": -0.05, "the_extra_electron's_orbital_in_the_relaxed_anion_in_ωB97M-V": {"percent_on": {"Co 4s": 75, "F 2p": 6, "beyond the free atoms' filled and partly filled shells": 16}, "rms_radius_Å": 2.0, "without_that_electron_it_is_a": "triplet"}}, "breaking": {"a_threshold_is": "The least energy that an electron has to bring, for two parts at rest in their lowest forms. An ion can appear later than that, since no barrier or rate of breaking is calculated, and attachment happens only at the molecule's resonances, which aren't calculated either. A negative threshold means that the step gives out energy. To break a bond into neutrals or an ion pair, an electron usually has to excite the molecule first, which can take several eV more than the energy given. Only the breaks that are listed were calculated, and another, such as one within a ligand or the loss of H2 or HX, may need less.", "breaks": [{"parts": [{"species": "Co", "name": "cobalt atom", "spins": {"Co": "quartet", "Co⁺": "triplet", "Co⁻": "triplet"}, "in_ωB97M-V_eV": {"adiabatic ionisation energy": 7.25, "adiabatic electron affinity": 1.0}}, {"species": "F", "name": "fluorine atom", "spins": {"F": "doublet", "F⁺": "triplet", "F⁻": "singlet"}, "in_ωB97M-V_eV": {"adiabatic ionisation energy": 17.43, "adiabatic electron affinity": 3.34}}], "thresholds": [{"bond dissociation energy at 0 K": "CoF → Co + F", "eV": {"ωB97M-V": 4.87, "PBE0-D3(BJ)": 4.53, "r²SCAN-D4": 4.69, "B2GP-PLYP-D3(BJ)": 4.27, "CCSD(T)": 4.82}, "agreement": "They agree on its sign, and span 0.60 eV (12% of ωB97M-V's).", "of_which_eV": {"zero-point": -0.04, "spin–orbit": 0.08}}, {"dissociative ionisation": "e⁻ + CoF → Co⁺ + F + 2 e⁻", "eV": {"ωB97M-V": 12.12, "PBE0-D3(BJ)": 12.15, "r²SCAN-D4": 12.67, "B2GP-PLYP-D3(BJ)": 11.69, "CCSD(T)": 12.22}, "agreement": "They agree on its sign, and span 0.98 eV (8% of ωB97M-V's).", "of_which_eV": {"zero-point": -0.04, "spin–orbit": 0.03}, "dissociation_energy_of_CoF⁺_into_these_in_ωB97M-V_eV": 3.41}, {"dissociative ionisation": "e⁻ + CoF → Co + F⁺ + 2 e⁻", "eV": {"ωB97M-V": 22.3, "PBE0-D3(BJ)": 21.96, "r²SCAN-D4": 22.22, "B2GP-PLYP-D3(BJ)": 21.64, "CCSD(T)": 22.15}, "agreement": "They agree on its sign, and span 0.66 eV (3% of ωB97M-V's).", "of_which_eV": {"zero-point": -0.04, "spin–orbit": 0.09}, "dissociation_energy_of_CoF⁺_into_these_in_ωB97M-V_eV": 13.59}, {"dissociative attachment": "e⁻ + CoF → Co⁻ + F", "eV": {"ωB97M-V": 3.87, "PBE0-D3(BJ)": 3.66, "r²SCAN-D4": 3.78, "B2GP-PLYP-D3(BJ)": 3.4, "CCSD(T)": 3.76}, "agreement": "They agree on its sign, and span 0.47 eV (12% of ωB97M-V's).", "of_which_eV": {"zero-point": -0.04, "spin–orbit": 0.09}, "dissociation_energy_of_CoF⁻_into_these_in_ωB97M-V_eV": 5.28}, {"dissociative attachment": "e⁻ + CoF → Co + F⁻", "eV": {"ωB97M-V": 1.53, "PBE0-D3(BJ)": 1.31, "r²SCAN-D4": 1.41, "B2GP-PLYP-D3(BJ)": 0.91, "CCSD(T)": 1.48}, "agreement": "They agree on its sign, and span 0.62 eV (41% of ωB97M-V's).", "of_which_eV": {"zero-point": -0.04, "spin–orbit": 0.09}, "dissociation_energy_of_CoF⁻_into_these_in_ωB97M-V_eV": 2.95}, {"ion pair": "e⁻ + CoF → Co⁺ + F⁻ + e⁻", "eV": {"ωB97M-V": 8.78, "PBE0-D3(BJ)": 8.93, "r²SCAN-D4": 9.39, "B2GP-PLYP-D3(BJ)": 8.33, "CCSD(T)": 8.88}, "agreement": "They agree on its sign, and span 1.06 eV (12% of ωB97M-V's).", "of_which_eV": {"zero-point": -0.04, "spin–orbit": 0.03}}]}], "notes": ["In ωB97M-V the lowest dissociative ionisation here is e⁻ + CoF → Co⁺ + F + 2 e⁻, at 12.12 eV. It's the lowest in the other methods too.", "In ωB97M-V the lowest dissociative attachment here is e⁻ + CoF → Co + F⁻, at 1.53 eV. It's the lowest in the other methods too."]}, "structures": [{"species": "CoF", "spin": "triplet", "⟨S²⟩_in_ωB97M-V": 2.34, "spins_relaxed": ["triplet", "quintet"], "electronic_energies_of_other_low_spins_over_this_one_eV": {"quintet": {"ωB97M-V": 0.32, "PBE0-D3(BJ)": 0.06, "r²SCAN-D4": 0.18, "B2GP-PLYP-D3(BJ)": -0.1}}, "in_ωB97X-D3(BJ)": {"parts": [{"part": "Co", "count": 1, "Hirshfeld_charge_e": 0.35, "Hirshfeld_spin": 1.91}, {"part": "F", "count": 1, "distances_Å": {"Co–F": 1.761}, "Hirshfeld_charge_e": -0.35, "Hirshfeld_spin": 0.09}], "zero_point_energy_eV": 0.039, "harmonic_wavenumbers_cm⁻¹": "625", "atoms_Å": "Co 0.000 0.000 0.000; F -1.168 -1.271 -0.348"}}, {"species": "CoF⁺", "spin": "quartet", "⟨S²⟩_in_ωB97M-V": 3.76, "spins_relaxed": ["doublet", "quartet"], "starts_relaxed": {"by DFT": 5}, "in_ωB97X-D3(BJ)": {"parts": [{"part": "Co", "count": 1, "Hirshfeld_charge_e": 1.18, "Hirshfeld_spin": 2.75}, {"part": "F", "count": 1, "distances_Å": {"Co–F": 1.688}, "Hirshfeld_charge_e": -0.18, "Hirshfeld_spin": 0.25}], "zero_point_energy_eV": 0.048, "harmonic_wavenumbers_cm⁻¹": "770", "atoms_Å": "Co 0.000 0.000 0.000; F -1.086 -1.257 -0.302"}}, {"species": "CoF⁻", "spin": "quartet", "⟨S²⟩_in_ωB97M-V": 3.77, "spins_relaxed": ["doublet", "quartet"], "starts_relaxed": {"by DFT": 5}, "in_ωB97X-D3(BJ)": {"parts": [{"part": "Co", "count": 1, "Hirshfeld_charge_e": -0.55, "Hirshfeld_spin": 2.91}, {"part": "F", "count": 1, "distances_Å": {"Co–F": 1.849}, "Hirshfeld_charge_e": -0.45, "Hirshfeld_spin": 0.09}], "zero_point_energy_eV": 0.031, "harmonic_wavenumbers_cm⁻¹": "500", "atoms_Å": "Co 0.000 0.000 0.000; F -1.189 -1.377 -0.331"}}], "notes_on_the_results": {"doubts": ["The methods disagree on the spin of CoF: the quintet is lower in B2GP-PLYP-D3(BJ), by up to 0.10 eV. The relaxed CoF is taken as the triplet in every method.", "In ωB97M-V, CoF is a mixture of spins (⟨S²⟩ is 2.34, against 2.00 for a pure triplet), and no energy is corrected for that.", "In ωB97M-V, CoF at the anion's structure is a mixture of spins (⟨S²⟩ is 2.33, against 2.00 for a pure triplet), and no energy is corrected for that."]}, "run_times": ["ωB97X-D3(BJ) relaxations of a neutral species, with its vibrations, and its single points in four functionals and with spin–orbit coupling, and its ions at that structure, its Hartree–Fock orbitals and its dipole in small fields, in PySCF, 3 runs (1 to 2 atoms): 14 to 311 s each on 4 vCPUs (AMD EPYC).", "CCSD(T) in a quadruple-zeta basis, in PySCF, 3 runs (2 atoms): 43 to 149 s each on 8 vCPUs (AMD EPYC, Intel Xeon).", "ωB97X-D3(BJ) relaxations of a cation, with its vibrations, and its single points in four functionals and with spin–orbit coupling, in PySCF, 3 runs (1 to 2 atoms): 10 to 66 s each on 4 vCPUs (AMD EPYC, Intel Xeon).", "ωB97X-D3(BJ) relaxations of an anion, with its vibrations, and its single points in four functionals and with spin–orbit coupling, in PySCF, 3 runs (1 to 2 atoms): 13 to 207 s each on 4 vCPUs (AMD EPYC).", "CCSD(T) in a quadruple-zeta basis, in PySCF, 6 runs (1 atoms): 7 to 25 s each on 4 vCPUs (AMD EPYC)."]}